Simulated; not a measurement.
{"formula": "Na2TiOS2", "space_group": "P2_1/c", "property": "elastic stiffness", "method": {"name": "r²SCAN, from the stresses under strains of about 1% with the atoms relaxed, at 0 K", "program": "dft", "known_error": "In our tests of r²SCAN on semiconductors and insulators without moments, the bulk modulus was typically 6% from the measured one (167 crystals), and the shear modulus 4%, mostly too high (57)."}, "notes": ["The constants are the independent ones, in Voigt's notation, with x along a and y in the plane of a and b.", "The first three moduli are a polycrystal's, as Hill's means of Reuss's and Voigt's bounds, and they give the sound speeds and the Debye temperature. The hydrostatic bulk modulus is a single crystal's, in the limit of zero pressure. The minimum conductivity is Cahill's estimate of what vibrations alone would carry in the same solid fully disordered, at high temperature, and isn't the crystal's.", "An elastically stable crystal can still have unstable vibrations.", "The remaining notes are on the crystal's structure and ground state.", "The gap in r²SCAN is typically 20 to 30% too narrow, by our tests."], "values": {"bulk_modulus_GPa": 31.6, "shear_modulus_GPa": 17.5, "young_modulus_GPa": 44.2, "poisson_ratio": 0.27, "elastically_stable": true, "elastic_constants_GPa": {"C11": 44.4, "C12": 18.8, "C13": 21.0, "C22": 56.5, "C23": 21.1, "C33": 71.3, "C44": 18.6, "C55": 20.0, "C66": 14.3, "C15": -2.2, "C25": -2.2, "C35": -10.1, "C46": -2.5}, "density_g_per_cm3": 2.35, "hydrostatic_bulk_modulus_GPa": 30.6, "bulk_modulus_bounds_GPa": [30.6, 32.7], "shear_modulus_bounds_GPa": [16.9, 18.0], "universal_anisotropy_index": 0.39, "bulk_over_shear_modulus": 1.81, "young_moduli_along_x_y_z_GPa": [35.0, 46.1, 54.5], "linear_compressibilities_along_x_y_z_per_TPa": [15.0, 10.2, 7.54], "longitudinal_sound_speed_km_per_s": 4.83, "transverse_sound_speed_km_per_s": 2.73, "mean_sound_speed_km_per_s": 3.03, "debye_temperature_K": 330, "minimum_lattice_thermal_conductivity_W_per_m_K": 0.76}, "structure": {"cell": {"a": 6.862, "b": 13.588, "c": 5.739, "beta": 113.26}, "sites": [["Na", "4e", 0.1041, 0.1384, 0.0448], ["Na", "4e", 0.2866, 0.5573, 0.1483], ["Ti", "4e", 0.4776, 0.1835, 0.6592], ["O", "4e", 0.4819, 0.7074, 0.1366], ["S", "4e", 0.1372, 0.1434, 0.5574], ["S", "4e", 0.3088, 0.5583, 0.6486]], "relaxed_in": "r²SCAN", "starting_structure": "a calculated one from the Materials Project"}, "ground_state": {"method": "r²SCAN", "program": "dft", "energy_above_hull_meV_per_atom": 0, "magnetic_order": "none"}, "run_times": {"this_property": ["r²SCAN relaxation in a fixed cell for the elastic constants, 9 runs (24 atoms, 48 k-points): from 15 s (3 steps) to 41 s (6 steps) on 16 vCPUs (AMD EPYC), summing to 4.2 min."]}}